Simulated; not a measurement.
{"formula": "Ag2CdI4", "space_group": "I-42m", "property": "refractive index and optical absorption", "method": {"name": "r²SCAN+rVV10 by independent particles, moved to HSE06's gap, without excitons, local fields, phonons or spin–orbit coupling", "program": "dft", "known_error": "In our tests on 54 crystals with direct gaps over 1.2 eV, it missed the refractive index measured below the gap by 3% on average, while Abbe numbers were about a quarter too high, and absorption near the edge was often only half the measured."}, "notes": ["If p, d or f levels of I form a band edge, spin–orbit coupling mixes them, which can shrink the spread between polarisations.", "The onsets share the error of HSE06's gap. In our tests on 80 compounds of Cu or Ag, HSE06 missed the measured gap by 0.35 eV on average, and was usually too narrow.", "The remaining notes are on the crystal's structure and ground state.", "r²SCAN+rVV10 puts Cu's and Ag's filled d levels too high, so such a compound's gap is typically 1 to 2 eV too narrow, and can close.", "With spin–orbit coupling a gap in r²SCAN+rVV10 is usually too narrow, so it needn't be nearer the real one than the gap without."], "caution": "Some of these results are doubtful; see the notes after them.", "structure": {"cell": {"a": 6.386, "c": 12.574}, "sites": [["Ag", "4d", 0, 0.5, 0.25], ["Cd", "2a", 0, 0, 0], ["I", "8i", 0.2339, 0.2339, 0.384]], "relaxed_in": "r²SCAN+rVV10", "starting_structure": "a calculated one from the Materials Project"}, "values": {"refractive_index_at_long_wavelengths": 2.13, "electronic_permittivity": 4.53, "refractive_index_at_589_nm": 2.23, "refractive_index_at_589_nm_by_polarisation": {"across c": 2.24, "along c": 2.22}, "birefringence_at_long_wavelengths": 0.013, "birefringence_at_589_nm": 0.016, "abbe_number": 13, "onset_of_direct_absorption_at_1_per_μm_eV": 2.86, "onset_above_band_gap_eV": 0.04, "onset_of_direct_absorption_at_10_per_μm_eV": 3.95, "direct_absorption_at_589_nm_per_μm": 0, "efficiency_of_an_ideal_solar_cell_0.5_μm_thick_by_direct_absorption_percent": 6.1}, "ground_state": {"method": "r²SCAN+rVV10", "program": "dft", "energy_above_hull_meV_per_atom": 21, "magnetic_order": "none"}, "notes_on_the_results": {"notes": ["Every transition is moved up by 0.67 eV, which makes the least direct gap 2.82 eV, as in HSE06. That is also its band gap.", "The transition across r²SCAN+rVV10's least direct gap, at Γ, is allowed: its Kane energy 2|p|²/m is 3.74 eV, as a mean over polarisations (5.6 across c and 0.00 along c). That is summed over the 2 transitions within about 0.03 eV of the lowest. Another strong transition lies only 0.12 eV higher, and isn't counted.", "Some polarisation reaches 1 per μm at 2.84 eV, and at 2.96 eV all of them do, a spread of 0.12 eV. By axis, it is first reached at 2.84 eV across c and 2.96 eV along c.", "Up to 10 eV, the mean ε₂, smoothed, has peaks of 5.2 at 5.3 eV, 6.4 at 6.6 eV and 6.8 at 8.1 eV.", "Sunlight (AM1.5G) offers 2.9 mA/cm² above the band gap of 2.82 eV, of which a film 500 nm thick on a mirror, with no reflection at its front, absorbs 2.6. With only the radiative loss of a perfect absorber with that gap, a film's efficiency would be 6.1%.", "Spin–orbit coupling, which is left out, narrows the least direct gap by 0.30 eV, and may move the onsets by as much. The Abbe number would be lower, with the edge so near to blue light."]}, "run_times": {"this_property": ["HSE06 single point with band energies (7 atoms, 32 k-points, bands at 2 k-points): 21 s on 16 vCPUs (AMD EPYC).", "r²SCAN+rVV10 single point with independent-particle optics, 2 runs (7 atoms, 75 k-points): 30 s (1 k-point for the optics, 16 empty bands) and 1.7 min (44 empty bands) on 4 vCPUs (AMD EPYC).", "Together these used 15 vCPU-minutes."]}}